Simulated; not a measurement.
{"formula": "GdOI", "space_group": "P4/nmm", "property": "electric field gradients and quadrupole couplings", "method": {"name": "r²SCAN+rVV10", "program": "dft", "known_error": "In our tests on 74 crystals, none a known magnet or with a U, 83 quadrupole couplings lay typically 10% from the measured ones, but small ones can be far off, and in four salts with nearly degenerate d orbitals Fe's Mössbauer splittings were mostly 1.6 to 3 times too large."}, "notes": ["The gradients are for atoms at rest. Vzz is the tensor's principal value of largest size. A coupling is the size of eQVzz/h, for the isotope's tabulated quadrupole moment Q (Stone, IAEA, INDC(NDS)-0833, 2021).", "Spin–orbit coupling is left out, which can move the gradients at and beside Gd and I. In our tests it moved some heavy elements' by next to nothing, and Bi's in Bi₂Se₃ by over half.", "The gradient at Gd is less sure than the known error says: in our tests on three metals, Gd's was 0.4 to 1.6 times the measured one.", "The gradients are those of the magnetic state, whose order, uneven filling of the orbitals or slight distortion can give a site a gradient or an asymmetry that the structure's symmetry forbids. Where it makes a site's atoms differ, the largest is given. An NQR line leaves out the hyperfine field of that order, which would split it.", "The remaining notes are on the crystal's structure and ground state.", "The gap in r²SCAN+rVV10 is typically 20 to 30% too narrow, by our tests.", "With spin–orbit coupling a gap in r²SCAN+rVV10 is usually too narrow, so it needn't be nearer the real one than the gap without.", "r²SCAN+rVV10 can choose the wrong magnetic order, or give one to a crystal that really has none."], "caution": "The crystal's structure or ground state is in some doubt; see the notes after the results.", "structure": {"origin_choice": 2, "cell": {"a": 3.964, "c": 9.193}, "sites": [["Gd", "2c", 0.25, 0.25, 0.122], ["O", "2a", 0.75, 0.25, 0], ["I", "2c", 0.25, 0.25, 0.6741]], "relaxed_in": "r²SCAN+rVV10", "starting_structure": "a calculated one from the Alexandria database"}, "values": {"sites": {"Gd": {"Vzz_1e21_V_per_m2": 15.6, "asymmetry": 0.0, "isotope": "155Gd", "quadrupole_coupling_size_MHz": 479, "highest_NQR_line_MHz": 240}, "O": {"Vzz_1e21_V_per_m2": 0.5, "asymmetry": 0.0, "isotope": "17O", "quadrupole_coupling_size_MHz": 0.311, "highest_NQR_line_MHz": 0.093}, "I": {"Vzz_1e21_V_per_m2": -4.97, "asymmetry": 0.0, "Vzz_axis": "along c", "isotope": "127I", "quadrupole_coupling_size_MHz": 82.6, "highest_NQR_line_MHz": 24.8}}}, "ground_state": {"method": "r²SCAN+rVV10", "program": "dft", "energy_above_hull_meV_per_atom": 0, "magnetic_order": "antiferromagnetic"}, "notes_on_the_results": {"notes": ["By Löwdin's projections, I's p orbital along the axis of Vzz holds 1.81 electrons, and the two across it 1.77 each on average. These counts move charge from anions to cations, so they compare only between sites with like neighbours, and to about 0.03 electron. In our tests an imbalance of under 0.2 electron followed the gradient poorly.", "The remaining notes are on the crystal's structure and ground state.", "Learned potentials relaxed some other structures of this formula and put them higher, and DFT didn't calculate them, so one may still be lower."]}, "run_times": {"this_property": ["r²SCAN+rVV10 single point with electric field gradients (6 atoms, 256 k-points, spin-polarised): 85 s on 4 vCPUs (Intel Xeon).", "r²SCAN+rVV10 single point (6 atoms, 256 k-points, spin-polarised): 94 s on 4 vCPUs (Intel Xeon).", "Together these used 12 vCPU-minutes."]}}